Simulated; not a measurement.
{"formula": "Ba3Bi2MnO9", "space_group": "P-3m1", "property": "relaxed structure and formation energy", "method": {"name": "r²SCAN+U (U = 1.7 eV on Mn)", "program": "dft", "known_error": "On oxides and halides with a U in our tests, it missed measured formation enthalpies by 0.03 eV per atom and volumes by 1% on average. Its competing phases and elements may have used any of our builds. Put on one zero, their energies agreed within 0.13 meV per atom in nine of ten, but about one magnetic run in fifty ended in another state."}, "notes": ["A learned potential took the relaxation's first steps, and DFT finished it. No distortion of lower symmetry was looked for, except any that an order of spins or orbitals brings, so the crystal may be unstable against one.", "The values with spin–orbit coupling rest on a further run, with no atom moved and the spins started along c. All the others leave it out. In our tests on four compounds of Pb, formation energies lay 0.12 eV per atom below measured enthalpies on average without the coupling, and 0.03 below with it.", "The hull is built from a list of measured and predicted phases of these elements, in the same method. Most of those were relaxed by a learned potential and then loosely by DFT, which in a few left the potential's cell as it was.", "The energies of the metals with a U, and of O₂, F₂ and Cl₂, each have a shift that is fitted to measured formation enthalpies.", "The states at the Fermi level are averaged over about 0.1 eV.", "A label such as Ba1 counts that element's sites, in the structure's order.", "The formation energy is relative to bcc Ba, rhombohedral Bi, Mn's fitted energy and O₂'s fitted energy.", "A non-collinear magnetic order, of which none was calculated, may be lower.", "r²SCAN+U can choose the wrong magnetic order, or give one to a crystal that really has none."], "caution": "Some of these results are doubtful; see the notes after them.", "values": {"formation_energy_eV_per_atom": -2.194, "energy_above_hull_meV_per_atom": 41, "band_gap_eV": 0.0, "states_at_fermi_level_per_eV_per_atom": 0.07, "unenhanced_sommerfeld_coefficient_mJ_per_K2_per_mol_of_atoms": 0.17, "density_g_per_cm3": 7.67, "volume_Å3_per_atom": 14.85, "magnetic_order": "antiferromagnetic", "kind_of_order_is_decided_in_this_method": true, "net_moment_μB_per_formula_unit": 0.0, "formation_energy_with_spin_orbit_eV_per_atom": -2.131, "band_gap_with_spin_orbit_eV": 0.0, "states_at_fermi_level_with_spin_orbit_per_eV_per_atom": 0.07, "dimensions_of_bonding": 3, "is_polar": false, "nearest_neighbours_Å": {"Mn–O": 1.99, "Bi–O": 2.15, "Ba–O": 2.94}, "neighbours": {"Ba1": "12 O (6 at 2.97 and 6 at 2.98 Å) [BaO₁₂ cuboctahedron]", "Ba2": "12 O (3 at 2.94, 6 at 2.97 and 3 at 3.01 Å) [BaO₁₂ cuboctahedron]", "Bi": "6 O (3 at 2.15 and 3 at 2.16 Å) [BiO₆ octahedron]", "Mn": "6 O at 1.99 Å [MnO₆ octahedron]", "O1": "2 Bi at 2.16 Å (180° apart) and 4 Ba (2 at 2.97 and 2 at 3.01 Å)", "O2": "1 Mn at 1.99 Å, 1 Bi at 2.15 Å (Mn–O–Bi 178°) and 4 Ba (1 at 2.94, 2 at 2.97 and 1 at 2.98 Å)"}, "shortest_distances_of_other_pairs_Å": {"Ba–Bi": 3.51, "Ba–Mn": 3.62}, "lowest_mixture_of_other_formulas": [{"formula": "BaBiO3", "space_group": "C2/m", "share_of_atoms": 0.667, "formation_energy_eV_per_atom": -2.083, "structure_is_from": "the Materials Project"}, {"formula": "BaMnO3", "space_group": "P6_3mc", "share_of_atoms": 0.333, "formation_energy_eV_per_atom": -2.539, "structure_is_from": "the Materials Project"}], "energy_above_that_mixture_meV_per_atom": 41}, "structure": {"cell": {"a": 5.937, "c": 7.298}, "sites": [["Ba", "1a", 0, 0, 0], ["Ba", "2d", "1/3", "2/3", 0.3386], ["Bi", "2d", "1/3", "2/3", 0.8199], ["Mn", "1b", 0, 0, 0.5], ["O", "3e", 0.5, 0, 0], ["O", "6i", 0.1585, 0.8415, 0.6577]], "relaxed_in": "r²SCAN+U (U = 1.7 eV on Mn)", "before_relaxation": {"source": "a calculated one from the Open Quantum Materials Database", "space_group": "P-3c1", "cell": {"a": 5.967, "c": 14.599}, "sites": [["Ba", "2a", 0, 0, 0.25], ["Ba", "4d", "1/3", "2/3", 0.0808], ["Bi", "4d", "1/3", "2/3", 0.3399], ["Mn", "2b", 0, 0, 0], ["O", "6f", 0.4729, 0, 0.25], ["O", "12g", 0.1326, 0.316, 0.9215]]}}, "notes_on_the_results": {"notes": ["The crystal's relaxation began in space group P-3c1 with 30 atoms in the primitive cell, and ended within 0.03 Å of the higher symmetry of space group P-3m1.", "Through its 12 O, Ba1 shares faces with 6 Ba, 6 Bi and 2 Mn, and corners with 12 Ba. Through its 12 O, Ba2 shares faces with 6 Ba, 5 Bi and 3 Mn, and corners with 12 Ba. Through its 6 O, Bi shares faces with 8 Ba, and corners with 3 Bi (Bi–O–Bi 180°) and 3 Mn. Through its 6 O, Mn shares faces with 8 Ba, and corners with 6 Bi.", "No other structure of this formula was found to lie lower.", "In its magnetic order, a distortion strains the crystal by up to 0.3% and shifts atoms by up to 0.03 Å, which is averaged out in the structure that is given. Before that averaging, Mn has 6 O (4 at 1.98 and 2 at 2.02 Å).", "Occupations of the d shells' natural orbitals, out of 1 for each spin, with U = 1.7 eV on Mn: Mn, majority 0.99 × 3, 0.72, 0.62 and minority 0.22, 0.21, 0.09 × 3.", "The electrons with a U may settle in several states, and this is the lowest that a search found in this cell.", "With spin–orbit coupling it has no gap, as the last band that the electrons could fill and the next overlap by at least 0.37 eV. Without it there is none, as they overlap by at least 0.40 eV. The two overlaps come from different k-points, so a change in them needn't all be the coupling's.", "The crystal comes out as a metal with its U, which suits insulators: a U favours moments, and an order of charges or orbitals that would open a gap can be missed."]}, "run_times": {"relaxation_and_ground_state": ["The learned potential PET-OMat, first guess at the structure, which DFT may not use (30 atoms): 14 s on 4 vCPUs (AMD EPYC).", "r²SCAN+U single point, 6 runs (30 atoms, 36 k-points, spin-polarised): 29 to 71 s each on 4 vCPUs (AMD EPYC), summing to 5.5 min.", "r²SCAN+U single point, 16 runs (spin-polarised): from 14 s (30 atoms, 72 k-points, light settings) to 64 s (30 atoms, 225 k-points) on 16 vCPUs (AMD EPYC), summing to 7.3 min.", "r²SCAN+U search for the lowest filling of the orbitals, 2 runs (30 atoms, 9 k-points, spin-polarised, light settings): 3.4 to 4.1 min each on 4 vCPUs (AMD EPYC).", "r²SCAN+U search for the lowest filling of the orbitals (60 atoms, 4 k-points, spin-polarised, light settings): 34 s on 16 vCPUs (AMD EPYC).", "r²SCAN+U relaxation, 10 runs (spin-polarised): from 41 s (30 atoms, 144 k-points, 4 steps) to 4.6 min (60 atoms, 144 k-points, 5 steps) on 16 vCPUs (AMD EPYC), summing to 26 min.", "r²SCAN+U single point with band energies (30 atoms, 225 k-points, bands at 180 k-points, spin-polarised): 1.7 min on 16 vCPUs (AMD EPYC).", "r²SCAN+U single point with density of states (30 atoms, 45 k-points, 360-point k-mesh for the density of states, spin-polarised): 40 s on 16 vCPUs (AMD EPYC).", "r²SCAN+U+SOC single point with density of states (30 atoms, 45 k-points, 360-point k-mesh for the density of states): 10 min on 32 vCPUs (AMD EPYC).", "r²SCAN+U+SOC single point with band energies (30 atoms, 45 k-points, bands at 13 k-points): 67 s on 16 vCPUs (AMD EPYC).", "Together these used 17 vCPU-hours."]}}